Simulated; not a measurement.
{"formula": "Ti3CrPt12", "space_group": "P4/mmm", "property": "magnetic ground state among collinear orders", "method": {"name": "r²SCAN", "program": "dft", "known_error": "On metals of V to Ni other than oxides and halides in our tests, it told rightly whether a magnet has a net moment or is an antiferromagnet in 82 of 96, made strong magnets' net moments 14% too large on average, and gave moments to 13 of 22 that have no magnetic order. Its competing phases and elements may have used any of our builds. Put on one zero, their energies agreed within 0.13 meV per atom in nine of ten, but about one magnetic run in fifty ended in another state."}, "notes": ["The moments are spins alone, and a site's is that within a sphere whose radius is about 0.4 of its atom's shortest bond.", "A label such as Ti2 counts that element's sites, in the structure's order.", "The values with spin–orbit coupling rest on a further run, with no atom moved and the spins started along c. All the others leave it out.", "The polarisation is averaged over about 0.1 eV.", "Moments that are too large can reverse the polarisation's sign, as they do in iron.", "In our tests r²SCAN made most magnetic metals' net moments too large, a few by over half. A weak moment can be several times too large, and even a large one may not be real."], "caution": "Some of these results are doubtful; see the notes after them.", "values": {"magnetic_order": "ferromagnetic", "kind_of_order_is_decided_in_this_method": false, "net_moment_μB_per_formula_unit": 3.59, "magnetisation_T": 0.17, "site_moments_μB": {"Ti2": 0.1, "Cr": 3.4}, "spin_polarisation_at_fermi_level_percent": 29, "with_spin_orbit": {"sizes_of_spin_moments_μB": {"Cr": 3.4}, "net_spin_moment_μB_per_formula_unit": 3.55}, "without_it_on_the_same_k_points": {"sizes_of_spin_moments_μB": {"Cr": 3.41}, "net_spin_moment_μB_per_formula_unit": 3.51}, "list_of_orders": [{"order": "parallel spins", "energy_meV_per_magnetic_atom": 0}, {"order": "spins opposed in none of the Cr–Cr pairs at 3.92 Å and all at 15.66 Å", "energy_meV_per_magnetic_atom": 1.6}, {"order": "spins opposed in all of the Cr–Cr pairs at 3.92 Å and none at 15.66 Å", "energy_meV_per_magnetic_atom": 35}, {"order": "spins opposed in all of the Cr–Cr pairs at 3.92 Å and all at 15.66 Å", "energy_meV_per_magnetic_atom": 36}]}, "structure": {"cell": {"a": 3.918, "c": 15.661}, "sites": [["Ti", "1a", 0, 0, 0], ["Ti", "2g", 0, 0, 0.2546], ["Cr", "1b", 0, 0, 0.5], ["Pt", "1c", 0.5, 0.5, 0], ["Pt", "1d", 0.5, 0.5, 0.5], ["Pt", "2h", 0.5, 0.5, 0.2484], ["Pt", "4i", 0, 0.5, 0.1241], ["Pt", "4i", 0, 0.5, 0.3721]], "relaxed_in": "r²SCAN", "starting_structure": "a calculated one from the Alexandria database"}, "ground_state": {"method": "r²SCAN", "program": "dft", "energy_above_hull_meV_per_atom": 0}, "notes_on_the_results": {"notes": ["By their coarse meshes of k-points, the list's energies can be several meV off.", "The magnetic order is undecided, since the lowest states are too close to rank with confidence. One of them has opposed spins and no net moment, and the values are for another.", "This is the lowest state found from seven collinear starts. The list's distances and energies, per Cr, are from rougher runs with fewer k-points, on the structure relaxed from parallel spins. With the full k-points, and relaxed only where that promised a gain, the best other state lies 1.2 meV per Cr higher. The list leaves out further states, from +38 up."]}}